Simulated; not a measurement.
{"material": "amorphous Si₂₄Ta₁₉Al₆Te₅₁ oxide", "family": "optical oxide films and glasses", "design": {"base": "Te", "second": "Ta", "second_percent": 19, "third": "Si", "third_percent": 24, "fourth": "Al", "fourth_percent": 6}, "nominal_atomic_percent": {"Al": 1.96, "O": 67.37, "Si": 7.83, "Ta": 6.2, "Te": 16.64}, "method": "One cell of this glass, which learned potentials quenched from the melt and DFT then relaxed. One cell's values scatter about the glass's. Springs kept the hot anions from pairing. So fast a quench leaves more disorder than a real glass has, and the composition may really crystallise or unmix. VASP then calculated the cells in r²SCAN+rVV10 at one k-point, without spin. A cell counts as relaxed if no force is over 0.15 eV/Å. A learned potential proposes how the ions follow a strain or a field, and directions in which it slides are pinned. That can leave one cell's modulus a fifth too high. The moduli are Voigt's averages, an upper bound. Neighbours are counted within 1.32 times the cation's usual distance to its three nearest anions, and their means are over the cations. The mean bond length averages each kind of bond's median. The formation energy is from the elements' crystals and molecules, whose runs had their own cutoff and k-meshes, with no correction. The electrons' responses are plain r²SCAN's. The spectrum is of independent electrons on a finer mesh, with the empty bands raised by HSE06's shift. Tauc's line is fitted where α is 30,000 to 200,000 per cm, and no gap is given where it ends well below the cells' lowest transitions. The index is at 633 nm, from ε∞ in a finite field, with that spectrum's dispersion.", "check_against_measurements": {"summary": "Against measurements on dense films and bulk glasses of oxides and oxynitrides, this method's mean error, and its root-mean-square error in a change, were: density 1% low and 5% (45 cases); Young's modulus 18% low and 21% (29 cases); index 1% high and 3% (34 cases); dielectric constant κ 3% low and 37% (76 cases); Tauc gap 13% low and 23% (31 cases, and 1 with no value). Over amorphous materials of all sorts, they were 1% high and 2% for 50 bond lengths, and 1% high and 13% for 53 coordination numbers. No formation energy or thermal conductivity was compared.", "properties": {"density": {"bar": "met", "least_change_taken_as_resolved": "12%"}, "Young's modulus": {"bar": "missed, with an error in a change of 21% (23% among films), against a bar of 11% and 64% for predicting no change", "least_change_taken_as_resolved": "26%"}, "refractive index": {"bar": "missed, with an error in a change of 4.1% among films, against a bar of 3.5% and 19% for predicting no change", "least_change_taken_as_resolved": "7%"}, "dielectric constant κ": {"bar": "missed, with an error in a change of 37% (45% among films), against a bar of 15% and 90% for predicting no change", "least_change_taken_as_resolved": "57%"}, "Tauc gap": {"bar": "missed, with an error in a change of 23%, against a bar of 9% and 39% for predicting no change", "least_change_taken_as_resolved": "26%"}, "mean bond length": {"bar": "missed, with an error in a change of 2.7% among films, against a bar of 2% and 22% for predicting no change", "least_change_taken_as_resolved": "4%"}, "mean coordination number": {"bar": "missed, with an error in a change of 13% (15% among films), against a bar of 10% and 69% for predicting no change", "least_change_taken_as_resolved": "17%"}}}, "atoms_in_the_cell": {"Al": 1, "O": 69, "Si": 8, "Ta": 7, "Te": 17}, "density_g_per_cm3": 5.475, "youngs_modulus_gpa": 58.786, "mean_coordination": 4.667, "mean_bond_length_angstrom": 1.905, "formation_energy_ev_per_atom": -2.041, "bulk_modulus_gpa": 43.956, "shear_modulus_gpa": 23.015, "failures": [], "structure_from_the_learned_potential": {"cubic_cell_side_angstrom": 11.253, "positions_angstrom": {"Al": [[2.182, 6.266, 0.665]], "O": [[5.82, 9.239, 5.466], [6.851, 5.453, 3.057], [2.318, 7.802, 10.563], [0.962, 10.143, 5.16], [0.988, 8.701, 8.508], [1.906, 5.147, 2.028], [3.52, 10.464, 6.168], [11.173, 6.746, 9.492], [5.955, 7.32, 7.197], [5.094, 1.328, 9.285], [1.745, 0.642, 2.24], [1.056, 5.016, 10.842], [8.356, 6.069, 7.461], [10.035, 0.687, 7.181], [8.703, 6.017, 10.32], [0.28, 2.332, 8.632], [1.818, 8.252, 3.603], [10.483, 0.518, 1.288], [3.336, 7.415, 1.671], [5.393, 3.764, 10.911], [8.655, 7.071, 4.18], [1.934, 5.033, 4.983], [8.504, 1.703, 3.421], [6.802, 3.194, 4.583], [7.525, 7.967, 9.136], [3.623, 10.345, 9.742], [8.546, 10.587, 11.083], [8.216, 10.506, 2.478], [4.882, 7.87, 10.05], [10.726, 4.729, 7.748], [10.179, 4.179, 10.097], [1.411, 0.479, 7.171], [3.258, 2.904, 3.544], [11.084, 10.445, 10.098], [2.379, 7.395, 6.421], [6.811, 8.138, 2.906], [7.075, 4.361, 9.204], [8.676, 6.699, 1.513], [0.285, 2.489, 5.955], [2.305, 1.072, 4.804], [3.76, 2.088, 1.106], [6.281, 1.75, 6.867], [4.268, 9.257, 3.364], [6.357, 6.212, 0.144], [8.472, 3.023, 7.777], [3.955, 6.799, 4.248], [10.764, 9.463, 3.045], [8.278, 8.499, 6.649], [5.666, 10.279, 8.04], [4.917, 3.572, 8.139], [1.897, 5.559, 8.171], [9.849, 8.135, 10.976], [7.567, 1.413, 9.748], [8.563, 10.363, 8.391], [10.903, 7.975, 5.248], [5.762, 10.59, 1.897], [6.018, 10.566, 10.71], [3.624, 5.499, 11.185], [8.88, 10.481, 5.112], [0.514, 7.13, 0.767], [0.542, 3.405, 3.458], [9.159, 4.352, 4.382], [2.854, 3.326, 6.491], [11.183, 6.034, 3.525], [6.293, 0.338, 4.383], [2.539, 3.277, 9.326], [10.524, 4.649, 1.494], [1.381, 9.745, 0.62], [6.122, 2.772, 2.103]], "Si": [[3.331, 7.92, 3.202], [0.144, 1.524, 7.252], [0.485, 8.879, 4.217], [5.113, 10.964, 9.432], [7.743, 6.799, 2.86], [7.508, 7.459, 7.614], [2.088, 11.065, 5.847], [0.474, 4.788, 2.603]], "Ta": [[0.796, 4.193, 9.146], [1.757, 3.047, 4.884], [6.116, 9.762, 3.636], [10.423, 5.893, 0.064], [0.387, 8.563, 10.457], [8.936, 4.651, 8.616], [6.637, 2.597, 8.531]], "Te": [[7.514, 1.529, 5.283], [4.675, 3.805, 1.418], [5.13, 5.626, 10.054], [0.7, 7.012, 7.633], [9.641, 9.869, 6.752], [3.479, 1.15, 2.831], [9.279, 0.386, 9.616], [7.865, 3.685, 2.983], [3.379, 5.887, 5.836], [9.863, 11.219, 3.224], [4.715, 8.989, 6.978], [3.513, 2.315, 8.012], [3.792, 8.885, 11.171], [7.107, 0.236, 0.836], [9.979, 6.002, 4.988], [0.893, 0.309, 0.416], [7.779, 7.639, 11.021]]}}, "structure_relaxed_by_dft": {"cubic_cell_side_angstrom": 11.327, "positions_angstrom": {"Al": [[2.213, 6.323, 0.678]], "O": [[5.859, 9.34, 5.506], [6.887, 5.484, 3.135], [2.33, 7.867, 10.648], [0.953, 10.197, 5.212], [0.984, 8.778, 8.608], [1.917, 5.191, 2.031], [3.535, 10.528, 6.19], [11.235, 6.814, 9.549], [6.012, 7.453, 7.253], [5.157, 1.306, 9.289], [1.778, 0.595, 2.238], [1.075, 5.079, 10.884], [8.338, 6.08, 7.548], [10.129, 0.687, 7.353], [8.769, 6.034, 10.419], [0.371, 2.396, 8.661], [1.815, 8.367, 3.591], [10.563, 0.504, 1.342], [3.349, 7.47, 1.694], [5.364, 3.779, 11.009], [8.73, 7.127, 4.2], [1.894, 5.072, 5.057], [8.557, 1.721, 3.36], [6.897, 3.198, 4.591], [7.586, 7.976, 9.239], [3.685, 10.369, 9.785], [8.594, 10.653, 11.159], [8.287, 10.567, 2.478], [4.896, 7.877, 10.131], [10.776, 4.797, 7.808], [10.273, 4.22, 10.142], [1.424, 0.469, 7.212], [3.252, 2.893, 3.578], [11.098, 10.479, 10.242], [2.275, 7.494, 6.428], [6.832, 8.187, 2.976], [7.143, 4.294, 9.323], [8.656, 6.736, 1.547], [0.292, 2.468, 5.986], [2.284, 1.067, 4.821], [3.79, 2.063, 1.172], [6.388, 1.754, 6.837], [4.297, 9.318, 3.381], [6.41, 6.214, 0.131], [8.541, 3.059, 7.792], [3.891, 6.881, 4.312], [10.829, 9.562, 3.065], [8.419, 8.512, 6.747], [5.71, 10.317, 8.078], [4.987, 3.558, 8.155], [1.861, 5.68, 8.176], [9.922, 8.117, 11.095], [7.64, 1.351, 9.715], [8.674, 10.379, 8.474], [10.97, 8.008, 5.23], [5.839, 10.623, 1.884], [6.069, 10.636, 10.768], [3.661, 5.577, 11.273], [8.937, 10.564, 5.218], [0.54, 7.166, 0.768], [0.556, 3.461, 3.495], [9.224, 4.425, 4.337], [2.892, 3.334, 6.517], [11.249, 6.084, 3.523], [6.378, 0.339, 4.379], [2.609, 3.459, 9.34], [10.626, 4.696, 1.484], [1.394, 9.822, 0.612], [6.145, 2.832, 2.126]], "Si": [[3.326, 7.994, 3.218], [0.172, 1.53, 7.314], [0.475, 8.959, 4.232], [5.167, 11.02, 9.475], [7.763, 6.839, 2.919], [7.567, 7.518, 7.699], [2.093, 11.129, 5.882], [0.483, 4.833, 2.615]], "Ta": [[0.797, 4.275, 9.167], [1.76, 3.064, 4.92], [6.143, 9.823, 3.66], [10.526, 5.929, 0.039], [0.385, 8.612, 10.549], [8.97, 4.676, 8.684], [6.711, 2.566, 8.529]], "Te": [[7.606, 1.534, 5.261], [4.678, 3.794, 1.452], [5.153, 5.631, 10.156], [0.653, 7.128, 7.686], [9.716, 9.93, 6.817], [3.478, 1.135, 2.887], [9.352, 0.359, 9.677], [7.911, 3.728, 2.992], [3.299, 5.99, 5.899], [9.912, 11.298, 3.224], [4.761, 9.056, 7.007], [3.521, 2.391, 8.083], [3.825, 8.928, 11.219], [7.159, 0.198, 0.83], [10.059, 6.061, 4.983], [0.883, 0.299, 0.443], [7.84, 7.639, 11.124]]}}, "run_times": ["melt and quench on the learned potential PET-MAD-S 1.6 (with VASP's single points, to correct its pressure), 6 runs (98 to 102 atoms): 6,123 to 10,176 s each on 4 vCPUs (AMD EPYC).", "r²SCAN+rVV10 relaxation in VASP, 6 runs (98 to 102 atoms): 331 to 1,507 s each on 16 vCPUs (AMD EPYC, Intel Xeon).", "r²SCAN response to a field in VASP, 4 runs (98 to 101 atoms): 1,233 to 1,684 s each on 16 vCPUs (AMD EPYC, Intel Xeon).", "r²SCAN+rVV10 force constants in VASP, 4 runs (98 to 101 atoms): 408 to 590 s each on 16 vCPUs (AMD EPYC, Intel Xeon).", "r²SCAN+rVV10 elastic constants in VASP, 6 runs (98 to 102 atoms): 682 to 1,332 s each on 16 vCPUs (AMD EPYC, Intel Xeon).", "HSE06 levels in VASP, 4 runs (98 to 101 atoms): 145 to 277 s each on 16 vCPUs (AMD EPYC, Intel Xeon).", "r²SCAN optical spectrum in VASP, 4 runs (98 to 101 atoms): 392 to 757 s each on 16 vCPUs (AMD EPYC, Intel Xeon)."]}